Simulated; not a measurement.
{"formula": "FeSe2", "space_group": "Pnnm", "property": "relaxed structure and ground state", "method": {"name": "rVV10", "program": "VASP 6.6.1", "in_general": "The crystal is relaxed with density functional theory in VASP, a plane-wave PAW code, using rVV10, a nonlocal van der Waals functional, with spin. DFT starts from a learned potential's guess (PET-MAD or PET-OMat) where that lies near the starting structure, and from the starting structure too where the guess goes far. A few collinear magnetic orders are tried wherever a moment survives, and the relaxation keeps the starting symmetry unless such an order lowers it. All this is at 0 K, for perfectly ordered crystals, without zero-point energy, spin–orbit coupling or a Hubbard U. VASP gives the energies, forces and stresses, and our own optimiser moves the atoms and the cell, with the stress corrected for the finite cutoff."}, "values": {"volume_Å3_per_atom": 17.39, "density_g_per_cm3": 6.8, "formation_energy_eV_per_atom": -0.3, "band_gap_eV": 0.31, "least_direct_gap_eV": 0.75, "magnetic_order": "none"}, "structure": {"cell": {"a": 4.883, "b": 5.866, "c": 3.643}, "sites": [["Fe", "2a", 0, 0, 0], ["Se", "4g", 0.2182, 0.367, 0]], "relaxed_in": "rVV10", "starting_structure": "a measured one from the Crystallography Open Database", "before_relaxation": {"space_group": "Pnnm", "cell": {"a": 4.788, "b": 5.778, "c": 3.582}, "sites": [["Fe", "2a", 0, 0, 0], ["Se", "4g", 0.2148, 0.3692, 0]]}}, "measured": ["Measured at 198 K: a = 4.788 Å, b = 5.778 Å and c = 3.582 Å (Lavina et al., Crystals, 2018; COD 9017436). The relaxed volume is 5.3% larger. In the measured cell, the relaxed fractional coordinates put every atom within 0.03 Å of its measured place."], "notes_on_the_results": {"notes": ["Relaxed FeSe₂: space group Pnnm, 6 atoms in the primitive cell, 17.39 Å³ per atom, 6.80 g/cm³", "Neighbours: Fe has 6 Se (2 at 2.40 and 4 at 2.41 Å) [FeSe₆ octahedron, angles 82 to 98°]. Se has 3 Fe (1 at 2.40 and 2 at 2.41 Å) and 1 Se at 2.64 Å. The shortest Fe–Fe distance is 3.64 Å.", "Formation energy: −0.300 eV per atom, from ferromagnetic bcc Fe (space group Im-3m) and trigonal Se (space group P3_121).", "Magnetism: no moments. No lower state came from starting with parallel or opposed spins.", "Band gap (rVV10): 0.31 eV, indirect, from a point near k = (0.36, 0, 0) to the zone-boundary point k = (0, 0.5, 0.5). The least direct gap is 0.75 eV, at a point near k = (0.01, 0.44, 0.36). Here k is in the reciprocal axes of the conventional cell."]}, "run_times": {"this_calculation": ["VASP, rVV10 single point, 13 runs: from 19 s (6 atoms, 72 k-points, light settings) to 20 min (6 atoms, 210 k-points, spin-polarised, light settings) on 16 vCPUs, summing to 61 min.", "The learned potential PET-OMat, finite-difference Hessian to precondition DFT's relaxation (6 atoms): 13 s on 4 vCPUs (AMD EPYC).", "VASP, rVV10 relaxation (6 atoms, 90 k-points, 3 steps): 64 s on 16 vCPUs (AMD EPYC).", "VASP, rVV10 single point with band energies (6 atoms, 200 k-points, bands at 357 k-points): 1.9 min on 16 vCPUs (AMD EPYC).", "Together these used 17 vCPU-hours."]}}